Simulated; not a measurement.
{"formula": "CaV2O6", "space_group": "C2/m", "property": "the gap and the moments in HISS, a hybrid with two range separations", "method": {"name": "a middle-range hybrid, starting from the crystal as relaxed in r²SCAN", "program": "dft", "run_in": "HISS", "in_general": "HISS has exact exchange only at middle range (Lucero et al., 2012). Spin–orbit coupling and zero-point motion are left out. Allowing for those, in our tests it usually beat HSE06 in main-group semiconductors above 1.5 eV (tetrahedral ones mostly within 0.3), copper and silver halides, and wide-gap ionic crystals, though there it stays too narrow. Narrower gaps were too wide, and transition-metal oxides' by up to 3 eV. The DFT code gives the levels and the moments, and our own scripts find the band edges among them.", "caveats": ["The authors of HISS fitted its three parameters partly to the band gaps of a small set of solids, and this crystal may have been among them."]}, "notes": ["The DFT code calculated the crystal as relaxed in r²SCAN, with no atom moved, in HISS, which has exact exchange only at middle range, on PBE: at most 36%, where two electrons are 0.8 Å apart, and none where they meet or are far apart."], "values": {"band_gap_by_HISS_in_eV": 5.27, "excess_of_the_least_direct_gap_over_the_band_gap_by_HISS_in_eV": 0.04}, "structure": {"cell": {"a": 10.114, "b": 3.636, "c": 7.131, "beta": 103.5}, "sites": [["Ca", "2a", 0, 0, 0], ["V", "4i", 0.2362, 0, 0.6712], ["O", "4i", 0.0902, 0, 0.7284], ["O", "4i", 0.246, 0, 0.3964], ["O", "4i", 0.3601, 0, 0.874]], "relaxed_in": "r²SCAN", "starting_structure": "a calculated one from the Materials Project"}, "notes_on_the_results": {"notes": ["Band gap (HISS): 5.27 eV, indirect, from the zone-boundary point k = (1, 0, 0) to the zone-boundary point k = (0.5, 0.5, 0). The least direct gap is 5.31 eV, at the zone-boundary point k = (1, 0, 0). r²SCAN's own gap is 3.20 eV, and its least direct gap is 3.23 eV. Here k is in the reciprocal axes of the conventional cell."]}, "run_times": {"this_calculation": ["HISS single point with band energies (9 atoms, 50 k-points, bands at 6 k-points): 63 s on 16 vCPUs (Intel Xeon)."]}}